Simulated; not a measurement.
{"formula": "AgZnSn", "space_group": "C2/m", "property": "plasma frequency and Fermi velocity", "method": {"name": "r²SCAN", "program": "The DFT code and BoltzTraP2 26.3.1", "known_error": "In our tests on 28 metals, its plasma frequencies missed the measured ones by 13% in the median and were mostly too high, most of all in the magnets Fe and FeSn, at 1.7 and 2.6 times the measured."}, "notes": ["BoltzTraP2 interpolated the bands from 3784 irreducible k-points. The sums over the Fermi surface are at 300 K, without spin–orbit coupling. The plasma frequency is Drude's, unscreened. All electrons are taken to have one mean free path λ, which isn't calculated. Correlations that make electrons heavier are left out.", "The remaining notes are on the crystal's structure and ground state.", "r²SCAN puts grey tin, the reference for Sn, about 0.1 eV per atom too far below white tin, the metal (against the real difference in Mehl et al., arXiv:2010.07168). So a metal's formation energy can be about 0.1 eV too high for each Sn atom, as our fit to measured intermetallics also finds, with a wide scatter. That changes its energy above the hull only where elemental Sn is a competing phase."], "structure": {"cell": {"a": 9.062, "b": 4.215, "c": 6.637, "beta": 107.83}, "sites": [["Ag", "4i", 0.1181, 0, 0.4086], ["Zn", "4i", 0.3983, 0, 0.3096], ["Sn", "4i", 0.327, 0, 0.8598]], "relaxed_in": "r²SCAN", "starting_structure": "a calculated one from the Alexandria database"}, "values": {"plasma_frequency_eV": 7.02, "rms_fermi_velocity_1e5_m_per_s": 11.7, "resistivity_times_mean_free_path_1e-16_ohm_m2": 12.3, "lowest_plasma_frequency_eV": 5.83, "highest_plasma_frequency_eV": 7.98, "resistivity_times_mean_free_path_along_best_axis_1e-16_ohm_m2": 9.9, "resistivity_times_mean_free_path_along_worst_axis_1e-16_ohm_m2": 16.8}, "ground_state": {"method": "r²SCAN", "program": "dft", "energy_above_hull_meV_per_atom": 127, "magnetic_order": "none"}, "notes_on_the_results": {"notes": ["The plasma frequency is 7.98 eV at 18° from [101], 7.07 along b and 5.83 along [10−1], with a root mean square of 7.02. On their own k-mesh, these sums have 0.28 states per eV and atom at the Fermi level.", "The resistivity times λ is 9.90 × 10⁻¹⁶ Ω m² at 17° from [101], 11.9 along b and 16.8 along [10−1], with a harmonic mean of 12.3."]}, "run_times": {"this_property": ["r²SCAN single point with band energies, 8 runs (6 atoms, 400 k-points): from 13 s (bands at 513 k-points) to 40 s (bands at 1,892 k-points) on 16 vCPUs (Intel Xeon), summing to 2.9 min.", "BoltzTraP2, band interpolation and Boltzmann transport, 3 runs (6 atoms, 4 bands): from 7 s (184 irreducible k-points) to 13 s (1,357 irreducible k-points) on 4 vCPUs (AMD EPYC), summing to 27 s.", "BoltzTraP2, band interpolation and Boltzmann transport (6 atoms, 4 bands, 3,784 irreducible k-points): 36 s on 32 vCPUs (Intel Xeon).", "Together these used 68 vCPU-minutes."]}}